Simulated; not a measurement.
{"formula": "Ge4SeS3", "space_group": "P-1", "property": "a calculation that gave no result", "of": {"calculation": "a search for hops in a learned potential", "settings": {"ion": "S", "by": "interstitial"}}, "method": {"name": "a search for hops in a learned potential, for the crystal as relaxed in r²SCAN+rVV10", "program": "UPET 0.3.1, and the DFT code"}, "notes": ["The remaining notes are on the crystal's structure and ground state.", "The gap in r²SCAN+rVV10 is typically 20 to 30% too narrow, by our tests."], "caution": "Some of these results are doubtful; see the notes after them.", "structure": {"cell": {"a": 5.772, "b": 5.772, "c": 11.264, "alpha": 101.97, "beta": 101.65, "gamma": 101.43}, "sites": [["Ge", "2i", 0.114, 0.2517, 0.117], ["Ge", "2i", 0.2436, 0.624, 0.6295], ["Ge", "2i", 0.2426, 0.8628, 0.3712], ["Ge", "2i", 0.3783, 0.2492, 0.8776], ["Se", "2i", 0.2989, 0.2984, 0.3498], ["S", "2i", 0.194, 0.2135, 0.6569], ["S", "2i", 0.2077, 0.6945, 0.1495], ["S", "2i", 0.2967, 0.8087, 0.8512]], "relaxed_in": "r²SCAN+rVV10", "starting_structure": "an ordered model of a disordered alloy, made by putting other elements into a structure from the Materials Project or the Crystallography Open Database and relaxing it with the learned potential PET-OMat"}, "ground_state": {"method": "r²SCAN+rVV10", "program": "dft", "energy_above_hull_meV_per_atom": 27, "magnetic_order": "none"}, "notes_on_the_results": {"notes": ["No barrier is given for interstitial S, since the search in the learned potential failed to reach the saddle of a hop that may decide the barrier, and a second search, in PET-OMat, gave no sound path either. So DFT had no sound path to calculate. The search ran in the learned potential PET-MAD, in a supercell of 64 atoms that repeats every 11.5 Å, with the crystal's lattice held. The interstitial and its saddles were then relaxed again in a cell of 320 atoms (18.8 Å), whose energies are given. The potential has no notion of charge. The interstitial can rest in several forms. Form A is at (0.61, 0.17, 0.54), with 1 Ge at 2.11 Å, 2 more Ge at 2.63 Å and 2 Se at 2.92 to 3.15 Å. Form B, which is as low, is at (0.10, 0.71, 0.55), with 1 Ge at 2.12 Å, 2 more Ge at 2.59 to 2.65 Å and 1 Se at 2.98 Å. Form C, which is 0.11 eV higher, is a pair of S atoms 2.01 Å apart that share one S1 site. Form D, which is 0.08 eV higher, is at (0.67, 0.59, 0.04), with 1 Ge at 2.10 Å, 2 more Ge at 2.59 Å and 3 S at 2.83 to 3.10 Å. Energies are counted from the interstitial's lowest form. The interstitial's lowest hops are one from form A to form C, in which 2 atoms move together, by 2.01 and 0.79 Å, with its saddle at 0.43 eV; one from form A to form A, of 2.01 Å, at 0.50 eV; one from form B to form C, in which 2 atoms move together, by 1.96 and 0.79 Å, at 0.56 eV; one from form D to form D, of 1.98 Å, at 0.57 eV; one from form B to form B, of 2.42 Å, at 0.68 eV. Of 39 candidate hops, 7 were followed to a saddle, and 1 of those proved to be several hops in a row. As the potential relaxes them, without DFT, the hops that it followed to a saddle cross the crystal along [110] at 0.68 eV, which is at best an upper limit. That figure doesn't count as a value. Halfway along, and roughly relaxed by the potential in the smaller cell, one hop whose saddle wasn't reached lies at 0.25 eV. The search broke down there, so that is no result. Its band had its highest image at 14.81 eV when given up, which is no result either. The search was then repeated with PET-OMat as the potential. As the potential relaxes them, without DFT, the hops that it followed to a saddle cross the crystal along a at 0.59 eV. That figure doesn't count as a value. Every barrier, place, length and energy here, but the perfect crystal's, comes from structures that the learned potential relaxed and DFT didn't. Fixed settings of the search for hops, unless a run says otherwise: BFGS relaxes the defect's forms to 0.015 eV/Å or for 150 steps, whichever comes first. A band starts with 5 to 9 images between its ends, and has springs of 1 eV/Å² and the improved tangent. FIRE moves it to 0.3 eV/Å or for 25 steps, and then, with its top image climbing and looser limits for the others, to 0.04 eV/Å or for 80 steps. A band that passes a resting place is split there. A top image that hasn't settled is then moved on its own, by BFGS. A hop is given up if its ends relax to other places, if over 0.12 eV/Å is left on its top image, or if an atom jumps over 2.2 Å between images. In a larger cell BFGS relaxes each form and saddle to 0.01 eV/Å or for 110 steps, with a saddle kept from moving along its band. Any band still running 120 minutes into the search is stopped, and so is any relaxation at 180 minutes. Within one search, any second potential only recalculates the energies, with no atom moved, and its figures aren't given here.", "In hindsight, the atoms don't move in step in the hop whose moves are 2.01 and 0.79 Å, though they're said to move together. At the top of its path, at least one of them has under a third of the fastest one's pace, for the length of its move."]}, "run_times": {"this_calculation": ["The learned potential PET-MAD, relaxations and nudged elastic bands for an interstitial's hops (65 atoms, at least 7 paths, minima and saddles relaxed again with 321 atoms): 50 min on 16 vCPUs (Intel Xeon).", "The learned potential PET-OMat, relaxations and nudged elastic bands for an interstitial's hops (65 atoms, at least 8 paths, minima and saddles relaxed again with 321 atoms): 15 min on 16 vCPUs (AMD EPYC).", "Together these used 17 vCPU-hours."]}}